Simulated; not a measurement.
{"formula": "Rh2NbIn", "space_group": "Fm-3m", "property": "optical response and colour of a metal", "method": {"name": "r²SCAN", "program": "dft", "known_error": "In our tests on 21 metals, its reflectance near 633 nm missed the measured one by 4 percentage points in the median, but by 19 to 28 in copper, TiN and AuAl₂, and in an earlier test by 38 in VN."}, "notes": ["The spectrum is that of independent particles, without local fields or spin–orbit coupling. The free electrons' damping isn't calculated, but taken as 0.1 eV. The transitions between bands are smeared by 0.1 eV, and their lifetimes, which would smooth peaks and dips, are left out.", "A reflectance is a flat surface's at normal incidence, and the colour is that of its mirror reflection in daylight. They and ε are means over polarisations. The film is free-standing and has that mean ε, and the sunlight is AM1.5G. The sphere is far smaller than the wavelength, and a value for a range is a mean over photon energy.", "These are the figures of the magnetic order that is given, and can change much with that order. The plasma energy and colour can be far off if the moments are false.", "The lowest plasmon is taken as the first energy at which ε₁ rises through zero with an ε₂ under 2, or under 5 if that zero is sharp. The strongest peak of energy loss can lie far higher. Over 8 eV ε₁ often grazes zero, so the plasmon can be many eV wide, and another zero could have counted. Its energy hasn't been tested against measurement."], "caution": "The crystal's structure or ground state is in some doubt; see the notes after the results.", "structure": {"cell": {"a": 6.384}, "sites": [["Rh", "8c", 0.25, 0.25, 0.25], ["Nb", "4a", 0, 0, 0], ["In", "4b", 0.5, 0.5, 0.5]], "relaxed_in": "r²SCAN", "starting_structure": "a calculated one from the Alexandria database"}, "values": {"unscreened_plasma_energy_of_free_electrons_eV": 3.44, "lowest_plasmon_eV": 14.4, "interband_onset_eV": null, "reflectance_percent": {"450 nm": 57, "550 nm": 45, "633 nm": 48, "650 nm": 48}, "permittivity_at_633_nm": {"ε1": 14, "ε2": 20}, "interband_ε2": {"0.5 eV": 52, "0.75 eV": 43, "1 eV": 27, "1.25 eV": 20, "1.5 eV": 14, "2 eV": 20, "3 eV": 33, "5 eV": 10}, "colour_CIELAB": {"L*": 74, "a*": 5, "b*": -9, "C*": 10}, "sunlight_absorbed_by_an_opaque_piece_percent": 48, "daylight_through_a_10_nm_film_percent": 23, "absorption_of_a_small_sphere_in_water_um2_per_um3": {"400 to 700 nm": 7.0, "700 to 1350 nm": 5.5}, "mean_interband_ε2_from_800_to_2500_nm": 30}, "ground_state": {"method": "r²SCAN", "program": "dft", "energy_above_hull_meV_per_atom": 80, "magnetic_order": "ferromagnetic"}, "notes_on_the_results": {"notes": ["The mean ε₁ first rises through zero at 1.10 eV, but with an ε₂ of 23 that is too damped to count as a plasmon. The lowest zero that is sharp, or has little loss, is the plasmon at 14.40 eV.", "Up to 8 eV, the mean ε₂ of the transitions between bands has local peaks of 53 at 0.5 eV and 34 at 2.9 eV. It is already over 1 at 0.3 eV, the lowest energy that is looked at, so no onset is given. A clear window, in which it stays under 1 just above the plasmon, is looked for only where the plasmon lies under 5 eV.", "Between 0.5 and 5 eV, a small sphere of it in water absorbs with its most prominent peak at 1.36 eV, where its cross-section for each volume is 7.6 μm² per μm³ and ε is 3.9 + 16i. By 5 eV that cross-section has risen further, to 52. The sphere's plasmon needs ε₁ near −3.5 and a small ε₂.", "The remaining notes are on the crystal's structure and ground state.", "The crystal lies 80 meV per atom above another structure of this formula, one from OQMD in space group I4/mmm.", "DFT often gives a metal weak moments that the real one lacks, so this one's may not be real.", "The ground state leaves out spin–orbit coupling, which is strong on Rh, and can change or remove the moments, and with them the order and any gap."]}, "run_times": {"this_property": ["r²SCAN single point with independent-particle optics (4 atoms, 15×15×15 k-mesh, 69 bands, k·p interpolation between the k-points, spin-polarised): 2.5 min on 4 vCPUs (Intel Xeon)."]}}